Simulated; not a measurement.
{"formula": "Y8Sn3Te4Se", "space_group": "R-3m", "property": "Mössbauer parameters", "of": {"nucleus": "119Sn"}, "method": {"name": "r²SCAN+rVV10", "program": "dft", "known_error": "In our tests its isomer shifts missed 27 measured ones by 0.12 mm/s on average, and its splittings were typically a quarter off, and too large for tin(II)."}, "notes": ["The parameters are for atoms at rest. Velocities are for the γ ray of 23.87 keV. The splitting has the sign of eQVzz, for the excited level's tabulated quadrupole moment Q of −132 mb (Stone, IAEA, INDC(NDS)-0833, 2021).", "The isomer shift is against CaSnO₃ or SnO₂, from the density at the nucleus by a straight line that is fitted to the measured shifts of 27 sites. How well it ranks similar crystals hasn't been tested.", "Spin–orbit coupling is left out, which can move the gradients at and beside Sn and Te. In our tests it moved some heavy elements' by next to nothing, and Bi's in Bi₂Se₃ by over half."], "values": {"sites": {"Sn": {"isomer_shift_mm_per_s": 1.86, "quadrupole_splitting_mm_per_s": -0.09, "Vzz_1e21_V_per_m2": 0.96, "asymmetry": 0.69, "Vzz_axis": "at 63° to its shortest bond (to Y)"}}}, "structure": {"cell": {"a": 8.666, "c": 21.366}, "sites": [["Y", "6c", 0, 0, 0.2456], ["Y", "18h", 0.1665, 0.8335, 0.5774], ["Sn", "9d", 0.5, 0, 0.5], ["Te", "3a", 0, 0, 0], ["Te", "9e", 0.5, 0, 0], ["Se", "3b", 0, 0, 0.5]], "relaxed_in": "r²SCAN+rVV10", "starting_structure": "a calculated one from the Alexandria database"}, "ground_state": {"method": "r²SCAN+rVV10", "program": "dft", "energy_above_hull_meV_per_atom": 7, "magnetic_order": "none"}, "notes_on_the_results": {"notes": ["At Sn, a coarser mesh of k-points changes the quadrupole splitting by 0.01 mm/s.", "By Löwdin's projections, Sn's valence shell holds 1.36 s and 3.41 p electrons, of which the p orbital along the axis of Vzz holds 1.15 electrons, and the two across it 1.13 each on average. These counts move charge from anions to cations, so they compare only between sites with like neighbours, and to about 0.03 electron. In our tests an imbalance of under 0.2 electron followed the gradient poorly. In a few test crystals an s electron was worth about +3.6 mm/s of shift, and a p electron −0.4."]}, "run_times": {"this_property": ["r²SCAN+rVV10 single point with electric field gradients, 2 runs (16 atoms): 18 s (6×6×6 k-mesh) and 26 s (432 k-points) on 16 vCPUs (AMD EPYC).", "r²SCAN+rVV10 single point (16 atoms, 8×8×8 k-mesh): 30 s on 16 vCPUs (AMD EPYC).", "Together these used 20 vCPU-minutes."]}}